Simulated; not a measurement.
{"formula": "SrLaBi", "space_group": "I4/mmm", "property": "plasma frequency and Fermi velocity", "method": {"name": "r²SCAN+rVV10", "program": "The DFT code and BoltzTraP2 26.3.1", "known_error": "In our tests on 28 metals, its plasma frequencies missed the measured ones by 13% in the median and were mostly too high, most of all in the magnets Fe and FeSn, at 1.7 and 2.6 times the measured."}, "notes": ["BoltzTraP2 interpolated the bands from 1624 irreducible k-points. The sums over the Fermi surface are at 300 K, without spin–orbit coupling. The plasma frequency is Drude's, unscreened. All electrons are taken to have one mean free path λ, which isn't calculated. Correlations that make electrons heavier are left out.", "These are the figures of the magnetic order that is given, and can change much with that order."], "caution": "The crystal's structure or ground state is in some doubt; see the notes after the results.", "structure": {"cell": {"a": 4.844, "c": 18.458}, "sites": [["Sr", "4e", 0, 0, 0.1771], ["La", "4c", 0, 0.5, 0], ["Bi", "4e", 0, 0, 0.3641]], "relaxed_in": "r²SCAN+rVV10", "starting_structure": "a calculated one, made by putting other elements into a structure from the Materials Project or the Crystallography Open Database and relaxing it with the learned potential PET-OMat"}, "values": {"plasma_frequency_eV": 3.07, "rms_fermi_velocity_1e5_m_per_s": 4.42, "resistivity_times_mean_free_path_1e-16_ohm_m2": 25.1, "lowest_plasma_frequency_eV": 0.72, "highest_plasma_frequency_eV": 3.72, "resistivity_times_mean_free_path_along_best_axis_1e-16_ohm_m2": 17.1, "resistivity_times_mean_free_path_along_worst_axis_1e-16_ohm_m2": 361, "spin_polarisation_of_current_percent": 29}, "ground_state": {"method": "r²SCAN+rVV10", "program": "dft", "energy_above_hull_meV_per_atom": 12, "magnetic_order": "ferromagnetic", "kind_of_order_is_decided_in_this_method": false}, "notes_on_the_results": {"notes": ["The plasma frequency is 3.72 eV in the ab plane and 0.72 along c, with a root mean square of 3.07.", "The resistivity times λ is 17.1 × 10⁻¹⁶ Ω m² in the ab plane and 361 along c, with a harmonic mean of 25.1.", "The mean plasma frequency is 2.47 eV for the majority spin and 1.82 eV for the minority spin, which add in squares. In these sums the two spins have 0.41 and 0.26 states per eV and atom, with root-mean-square velocities of 4.53 and 4.23 × 10⁵ m/s. With one relaxation time, the current's spin polarisation is 29%, in favour of the majority spin.", "The remaining notes are on the crystal's structure and ground state.", "The magnetic order is undecided, since the lowest states are too close to rank with confidence. DFT often gives a metal weak moments that the real one lacks, so this one's may not be real."]}, "run_times": {"this_property": ["r²SCAN+rVV10 single point with band energies, 10 runs (6 atoms, 400 k-points, spin-polarised): from 14 s (bands at 46 k-points) to 38 s (bands at 812 k-points) on 16 vCPUs (AMD EPYC), summing to 3.9 min.", "BoltzTraP2, band interpolation and Boltzmann transport, 5 runs (6 atoms, 9 bands): from 3 s (46 irreducible k-points) to 17 s (1,624 irreducible k-points) on 4 vCPUs (AMD EPYC), summing to 35 s.", "Together these used 64 vCPU-minutes."]}}